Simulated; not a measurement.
{"formula": "MgFe6Ge6", "space_group": "P6/mmm", "property": "magnetocrystalline anisotropy and orbital moments", "method": {"name": "r²SCAN with spin–orbit coupling, in the projected form, by second variation, summed by tetrahedra, without the spins' canting", "program": "dft", "known_error": "On 20 ferromagnetic metals in our tests, given their measured structures and orders, it had the measured easy direction for 16 and the anisotropy constant within a factor of two for 10, but another order can reverse its sign. r²SCAN has no unique form for spins that can tilt. On 60 random magnets with small cells, in the DFT code but with smearing, older PAW data and coarser k-meshes, the spin–orbit part in its multicollinear form, which we trust less, differed from the projected form's by a median of 21%, and had the other sign for 6."}, "notes": ["The anisotropy is for 0 K, and includes the dipolar energy. We haven't tested the orbital moments against measurements.", "An element's sites are numbered as they come in the structure.", "The remaining notes are on the crystal's structure and ground state.", "r²SCAN puts the magnetic metals Cr, Fe and Co too low in energy beside many of their compounds, so one that has been made can seem unstable, most of all where that element is among its competing phases.", "r²SCAN can give a metal moments that are too large, or that the real one lacks, and can choose the wrong order."], "caution": "Some of these results are doubtful; see the notes after them.", "structure": {"cell": {"a": 5.065, "c": 8.099}, "sites": [["Mg", "1a", 0, 0, 0], ["Fe", "6i", 0.5, 0, 0.2489], ["Ge", "2c", "1/3", "2/3", 0], ["Ge", "2d", "1/3", "2/3", 0.5], ["Ge", "2e", 0, 0, 0.3407]], "relaxed_in": "r²SCAN", "starting_structure": "a measured one from the Crystallography Open Database"}, "values": {"anisotropy_constant_MJ_per_m3": -0.56, "anisotropy_energy_meV_per_magnetic_atom": -0.1, "easy_plane_at_right_angles_to": "c", "direction_is_clear_of_the_k_point_error": true, "orbital_moments_μB": {"spins along c": {"Fe": 0.055, "Ge3": -0.002}, "spins along a": {"Fe": 0.055, "Ge3": 0.002}}}, "ground_state": {"method": "r²SCAN", "program": "dft", "energy_above_hull_meV_per_atom": 25, "magnetic_order": "antiferromagnetic"}, "notes_on_the_results": {"notes": ["In the calculated order, spins are parallel out to 2.53 Å, and opposed in all of the Fe–Fe pairs at 4.03 Å and in all at 4.07 Å. The real crystal's pattern can be another.", "Spin–orbit coupling is added to the collinear state by second variation. In r²SCAN the spin moments within atomic spheres are Fe ±2.50, Ge3 ±0.04 μB.", "The spins lie in the plane at right angles to c. Along c they cost 0.104 meV per magnetic atom more, so K = −0.56 MJ/m³, to within about 0.05 from the k-points and how they are summed.", "In meV per magnetic atom, the energy along a less that along c is made of +0.013 from spin–orbit coupling in second variation with smearing, −0.005 from removing the smearing and −0.112 from the dipolar fields between the atoms (without a sample's shape). Half the change in each element's spin–orbit energy is Mg +0.000, Fe +0.107, Ge −0.094. That splits what two elements cause together equally between them, and would add up to the first part if second order were exact.", "Orbital moments are means over a site's atoms, projected on orthogonalised (Löwdin) atomic orbitals, in second variation, and positive where parallel to the atom's spin.", "The elements' parts nearly cancel, so second variation may be far off a self-consistent result.", "The dipolar part is summed over the spin density of the run without spin–orbit coupling. It leaves out each atom's field on itself, taking an atom to be all the points that lie nearest to it.", "In its projected form, r²SCAN sees the spin density only along the direction that is being tested, so a tilt of the spins away from that direction has no exchange field. Symmetry lets the spins cant when they lie along some of these directions. The projected form leaves out the energy of that canting, which can exceed the whole anisotropy, and reverse its sign.", "The finest k-mesh has 2,560 points. The directions' energies are summed on it by tetrahedra, which have no smearing but converge more slowly with the k-mesh. The density, the spin and orbital moments and the elements' shares have a Gaussian smearing of 0.1 eV. The PAW data and the cutoff, of 561 eV, are the defaults of the DFT code."]}, "run_times": {"this_property": ["r²SCAN single point (13 atoms, 320 k-points, spin-polarised): 58 s on 4 vCPUs (Intel Xeon).", "NumPy and SciPy, dipolar sum over the spin density: 11 s on 4 vCPUs (Intel Xeon).", "r²SCAN single point with force-theorem magnetic anisotropy, continued from the converged state (13 atoms, 320 k-points, 2,560-point k-mesh for the non-self-consistent bands, spin-polarised): 12 min on 4 vCPUs (Intel Xeon).", "Together these used 53 vCPU-minutes."]}}